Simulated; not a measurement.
{"formula": "Sc3HfPd4", "space_group": "R-3m", "property": "plasma frequency and Fermi velocity", "method": {"name": "r²SCAN", "program": "The DFT code and BoltzTraP2 26.3.1", "known_error": "In our tests on 28 metals, its plasma frequencies missed the measured ones by 13% in the median and were mostly too high, most of all in the magnets Fe and FeSn, at 1.7 and 2.6 times the measured."}, "notes": ["BoltzTraP2 interpolated the bands from 1030 irreducible k-points. The sums over the Fermi surface are at 300 K, without spin–orbit coupling. The plasma frequency is Drude's, unscreened. All electrons are taken to have one mean free path λ, which isn't calculated. Correlations that make electrons heavier are left out."], "structure": {"cell": {"a": 4.663, "c": 23.012}, "sites": [["Sc", "3a", 0, 0, 0], ["Sc", "6c", 0, 0, 0.2524], ["Hf", "3b", 0, 0, 0.5], ["Pd", "6c", 0, 0, 0.1297], ["Pd", "6c", 0, 0, 0.3804]], "relaxed_in": "r²SCAN", "starting_structure": "a calculated one from the Alexandria database"}, "values": {"plasma_frequency_eV": 5.01, "rms_fermi_velocity_1e5_m_per_s": 5.35, "resistivity_times_mean_free_path_1e-16_ohm_m2": 11.2, "lowest_plasma_frequency_eV": 4.7, "highest_plasma_frequency_eV": 5.16, "resistivity_times_mean_free_path_along_best_axis_1e-16_ohm_m2": 10.7, "resistivity_times_mean_free_path_along_worst_axis_1e-16_ohm_m2": 12.3}, "ground_state": {"method": "r²SCAN", "program": "dft", "energy_above_hull_meV_per_atom": 17, "magnetic_order": "none"}, "notes_on_the_results": {"notes": ["The plasma frequency is 5.16 eV in the ab plane and 4.70 along c, with a root mean square of 5.01. On their own k-mesh, these sums have 0.61 states per eV and atom at the Fermi level.", "The resistivity times λ is 10.7 × 10⁻¹⁶ Ω m² in the ab plane and 12.3 along c, with a harmonic mean of 11.2."]}, "run_times": {"this_property": ["r²SCAN single point with band energies, 2 runs (8 atoms, 338 k-points): 17 s (bands at 58 k-points) and 25 s (bands at 144 k-points) on 4 vCPUs (AMD EPYC).", "r²SCAN single point with band energies, 5 runs (8 atoms, 338 k-points): from 15 s (bands at 320 k-points) to 22 s (bands at 1,030 k-points) on 16 vCPUs (AMD EPYC), summing to 92 s.", "BoltzTraP2, band interpolation and Boltzmann transport, 4 runs (8 atoms, 6 bands): from 5 s (58 irreducible k-points) to 10 s (1,030 irreducible k-points) on 4 vCPUs (AMD EPYC), summing to 27 s.", "Together these used 29 vCPU-minutes."]}}